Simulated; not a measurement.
{"series": "The residual resistivity of amorphous Ru–Si–O with Ru:Si about 2:3", "what_changes": "the share of O", "about": "These values are gathered from the members' own records, and the series may have further members that aren't given here. A pair of members is compared in the methods that have both. The methods disagree on it if two put it in opposite orders, each by more than any stated margin, and it's otherwise too close to tell if one is within that margin. Signs are counted likewise. A percentage is null where the mean size is within the margin. Agreement between methods doesn't show that they're right.", "quantities": [{"quantity": "the residual resistivity, in µΩ·cm", "methods_and_checks": ["The Kubo–Greenwood formula on plane-wave DFT in VASP, with our own extrapolation from an added scattering rate η to none, in three glasses of about 140 atoms that a learned potential quenched, with their atoms at rest after relaxations by a learned potential and then PBEsol. The cells' scatter leaves a value unsure by several per cent or more, in all the methods alike, so close members' order is unsure. We haven't tested the size of the glass's cell, or the speed of its quench. This method missed its lab check on glasses. r²SCAN (or PBEsol, for one with moments) was off by a factor of 1.5 on average, where our limit for passing is 1.35, against the measured resistivities of 14 amorphous alloys of transition metals with Si, Al or N. It was too low for 12 of them, and sevenfold too low for the richest in Si. It also put two of Ti with Si in the wrong order, among three pairs that differ only in composition. All were of two elements, only one had N, and none had Cu, Ru, Rh, Ir, B, C, O or two transition metals."], "members": [{"member": "10.0 at.% O", "note": "Above about 300 µΩ·cm, localisation and the functionals' too small gaps matter, so the true value may be far higher. In our lab check, glasses with 65% of Si or more came out too low, by up to sevenfold. Its elements have begun to part, on the scale of the whole cell, so the value may depend on the cell's size.", "r²SCAN": 618.0, "PBEsol": 574.0, "LDA": 567.0}, {"member": "25.0 at.% O", "note": "Above about 300 µΩ·cm, localisation and the functionals' too small gaps matter, so the true value may be far higher. In our lab check, glasses with 65% of Si or more came out too low, by up to sevenfold. Its elements have begun to part, on the scale of the whole cell, so the value may depend on the cell's size.", "r²SCAN": 828.0, "PBEsol": 747.0, "LDA": 734.0}], "agreement": {"margin": 10.0, "all methods": {"on_each_member's_sign": {"agree": 2, "disagree": 0}, "on_each_pair's_order": {"agree": 1, "disagree": 0}}, "PBEsol against r²SCAN": {"on_each_member's_sign": {"agree": 2, "disagree": 0}, "on_each_pair's_order": {"agree": 1, "disagree": 0}, "mean_difference": -62.5, "mean_absolute_difference_as_percent_of_the_mean_size": 8.6, "mean_absolute_difference_in_changes_between_members_as_percent_of_their_mean_size": 17.6}, "LDA against r²SCAN": {"on_each_member's_sign": {"agree": 2, "disagree": 0}, "on_each_pair's_order": {"agree": 1, "disagree": 0}, "mean_difference": -72.5, "mean_absolute_difference_as_percent_of_the_mean_size": 10.0, "mean_absolute_difference_in_changes_between_members_as_percent_of_their_mean_size": 20.5}}}]}